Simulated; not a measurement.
{"formula": "MnP2O6", "space_group": "C2/c", "property": "electronic permittivity and Born charges", "method": {"name": "HSE06 perturbation theory, with the ions held, on the structure from r²SCAN+U (U = 1.7 eV on Mn), in its magnetic order and averaged over that order's domains", "program": "dft", "known_error": "In our tests of HSE06 on 15 magnetic insulators, beside four in which it gave no value or didn't finish, the electronic permittivity was typically 6% from the measured one, and no crystal's mean error was much over 10%, except in two compounds of Eu, whose values were 20 and 51% too high."}, "notes": ["The indices and the reflectance, at normal incidence, hold well below the gap and above the vibrations, and the polarisability is by Clausius and Mossotti's relation. A single permittivity is a mean over directions, and the single index and the reflectance follow from the mean electronic permittivity. The principal indices are listed lowest first, and the birefringence is their spread.", "Tensors have x along a and y in the plane of a and b, and a Born tensor is that of the atom at its site's listed position, with a row for each direction of the field. An element's sites are numbered in the structure's order.", "The structure's stability wasn't tested in HSE06.", "The remaining notes are on the crystal's structure and ground state.", "In our tests on oxides of divalent Mn or Ni, the gap in r²SCAN with a U was mostly too narrow, by up to 1.8 eV.", "r²SCAN+U can choose the wrong magnetic order, or give one to a crystal that really has none."], "caution": "The crystal's structure or ground state is in some doubt; see the notes after the results.", "values": {"electronic_permittivity": 2.57, "refractive_index": 1.6, "principal_refractive_indices": [1.592, 1.602, 1.611], "birefringence": 0.02, "reflectance_below_the_gap": 0.054, "electronic_polarisability_Å3_per_formula_unit": 9.37, "electronic_permittivity_tensor": [[2.54, 0, 0.01], [0, 2.6, 0], [0.01, 0, 2.56]], "born_charges_e": [{"site": "Mn1", "mean": 2.5, "tensor": [[2.48, 0.03, -0.18], [-0.08, 2.41, -0.02], [-0.28, 0.36, 2.6]]}, {"site": "Mn2", "mean": 2.63, "tensor": [[2.59, 0, -0.17], [0, 2.67, 0], [0.03, 0, 2.63]]}, {"site": "P1", "mean": 3.62, "tensor": [[3.5, 0.25, 0.15], [-0.35, 3.92, 0.22], [0.17, -0.35, 3.46]]}, {"site": "P2", "mean": 3.63, "tensor": [[3.51, -0.63, 0.42], [0.03, 3.73, 0.17], [0.32, 0.26, 3.65]]}, {"site": "O1", "mean": -1.52, "tensor": [[-1.2, -0.47, 0.33], [-0.39, -1.93, 0.57], [0.25, 0.62, -1.42]]}, {"site": "O2", "mean": -1.63, "tensor": [[-2.01, -0.1, 0.31], [-0.36, -1.35, 0.44], [0.35, 0.24, -1.55]]}, {"site": "O3", "mean": -1.75, "tensor": [[-1.58, 0.73, -0.57], [0.81, -2.08, 0.88], [-0.56, 0.8, -1.58]]}, {"site": "O4", "mean": -1.72, "tensor": [[-1.42, 0.69, -0.64], [0.56, -1.92, 0.89], [-0.58, 0.94, -1.83]]}, {"site": "O5", "mean": -1.68, "tensor": [[-2.26, -0.59, 0.04], [-0.44, -1.48, 0.36], [-0.11, 0.24, -1.29]]}, {"site": "O6", "mean": -1.52, "tensor": [[-1.07, 0.21, 0.13], [0.22, -1.44, -0.65], [0.27, -0.73, -2.04]]}]}, "measured": ["Measured on Mn(PO3)2 (amorphous): refractive index 1.577 (at 546.06 nm, melt-quenched glass)."], "structure": {"cell": {"a": 12.113, "b": 8.47, "c": 10.245, "beta": 119.44}, "sites": [["Mn", "4c", 0.25, 0.25, 0], ["Mn", "4e", 0, 0.5442, 0.25], ["P", "8f", 0.0091, 0.2335, 0.4782], ["P", "8f", 0.1938, 0.0069, 0.6943], ["O", "8f", 0.0343, 0.372, 0.4104], ["O", "8f", 0.0455, 0.257, 0.9189], ["O", "8f", 0.0792, 0.1128, 0.1525], ["O", "8f", 0.1378, 0.1354, 0.563], ["O", "8f", 0.2045, 0.423, 0.8229], ["O", "8f", 0.2282, 0.0775, 0.8406]], "relaxed_in": "r²SCAN+U (U = 1.7 eV on Mn)", "starting_structure": "a measured one from the Crystallography Open Database"}, "ground_state": {"method": "r²SCAN+U", "program": "dft", "energy_above_hull_meV_per_atom": 0, "magnetic_order": "ferrimagnetic", "kind_of_order_is_decided_in_this_method": false}, "notes_on_the_results": {"notes": ["The remaining notes are on the crystal's structure and ground state.", "The magnetic order is undecided, since the lowest states are too close to rank with confidence.", "The gap depends on the order: in r²SCAN+U and on the same k-points, another state, with opposed spins and no net moment, has a gap that is 0.14 eV wider."]}, "run_times": {"this_property": ["HSE06 single point (36 atoms, 9 k-points, spin-polarised): 34 s on 16 vCPUs (AMD EPYC).", "HSE06 DFPT permittivity and Born charges with their ground state (36 atoms, 9 k-points, spin-polarised): 14 min on 32 vCPUs (AMD EPYC).", "Together these used 7.5 vCPU-hours."]}}